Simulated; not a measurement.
{"formula": "Ca2Ni7", "space_group": "R-3m", "property": "surface energy and work function", "of": {"face": "(0 0 0 1)", "termination": "half a plane of Ni, with Ca at 0.66 Å beneath it as cut"}, "method": {"name": "r²SCAN on a slab", "program": "dft", "known_error": "In our r²SCAN tests on four faces of Fe and Ni, work functions were 0.25 to 1.0 eV too low, and Fe's mean surface energy matched measurement; other magnets' are untested."}, "notes": ["The slab was started in the crystal's magnetic order, and no other was tried at the face.", "The surface stress is rough: in our test on one face of a metal, it went from 0.8 to 1.9 N/m with the mesh and the thickness.", "The moments are sizes, for each element's outermost atoms, however deep those lie. Each is within a sphere whose radius is about 0.4 of its atom's shortest bond, so a change in that bond at the face changes the value by that alone.", "The cut leaves half of one plane on each side, and a face that ends in a whole plane can have very different values.", "The cut breaks 42.7 Ca–Ni (2.93 to 3.09 Å), 14.2 Ca–Ca (3.14 Å) and 14.2 Ni–Ni (2.51 Å) bonds per nm², for the two new faces together.", "The slab is bare and stoichiometric. A learned potential (PET-OMat) chose its cut and starting positions, from which r²SCAN relaxed it. A reconstruction may have been missed, and no other thickness was tried.", "The remaining notes are on the crystal's structure and ground state.", "r²SCAN can give a metal moments that are too large, or that the real one lacks, and can choose the wrong order."], "caution": "The crystal's structure or ground state is in some doubt; see the notes after the results.", "values": {"surface_energy_J_per_m2": 1.23, "work_function_eV": 2.74, "tensile_surface_stress_averaged_over_directions_N_per_m": 2.7, "outer_atoms_move_out_from_slab_middle_A": {"Ni": -0.24}, "moment_within_spheres_of_topmost_atoms_μB": {"Ni": 0.59}, "their_moment_within_spheres_in_the_crystal_μB": {"Ni": 0.4}}, "structure": {"cell": {"a": 4.935, "c": 35.652}, "sites": [["Ca", "6c", 0, 0, 0.352], ["Ca", "6c", 0, 0, 0.4488], ["Ni", "3a", 0, 0, 0], ["Ni", "6c", 0, 0, 0.1122], ["Ni", "6c", 0, 0, 0.2217], ["Ni", "9d", 0.5, 0, 0.5], ["Ni", "18h", 0.1659, 0.8341, 0.9419]], "relaxed_in": "r²SCAN", "starting_structure": "a calculated one from the Materials Project", "slab": {"atoms": 36, "thickness_A": 11.9, "surface_cell": {"a": 4.93, "b": 8.55, "gamma": 90.0}}}, "ground_state": {"method": "r²SCAN", "program": "dft", "energy_above_hull_meV_per_atom": 0, "magnetic_order": "ferromagnetic", "kind_of_order_is_decided_in_this_method": false}, "notes_on_the_results": {"notes": ["Another cut of this face gives 1.27 J/m², as the mean of its two sides.", "The remaining notes are on the crystal's structure and ground state.", "The magnetic order is undecided, since the lowest states are too close to rank with confidence."]}, "run_times": {"this_property": ["The learned potential PET-OMat, first guess at the structure, which DFT may not use (18 atoms): 9 s on 4 vCPUs (Intel Xeon).", "The learned potential PET-OMat, screening and relaxations of candidate slabs, 3 runs (at most 96 atoms): from 56 s (1 face) to 3.6 min (13 faces) on 16 vCPUs (AMD EPYC), summing to 5.5 min.", "r²SCAN relaxation in a fixed cell, 2 runs (spin-polarised, cell with vacuum, 4 steps): 42 s (18 atoms, 64 k-points) and 73 s (36 atoms, 40 k-points) on 16 vCPUs (AMD EPYC).", "r²SCAN single point (18 atoms, 121 k-points, spin-polarised, cell with vacuum): 97 s on 4 vCPUs (Intel Xeon 6975P-C).", "r²SCAN single point, 4 runs (spin-polarised): from 60 s (18 atoms, 726 k-points) to 5.7 min (36 atoms, 462 k-points) on 16 vCPUs (AMD EPYC), summing to 11 min.", "r²SCAN relaxation in a fixed cell, 3 runs (54 atoms, 24 k-points, spin-polarised, cell with vacuum): from 4.7 min (4 steps) to 8.5 min (5 steps) on 16 vCPUs (AMD EPYC), summing to 20 min.", "r²SCAN single point, 4 runs (spin-polarised): from 3.1 min (18 atoms, 880 k-points) to 9.1 min (54 atoms, 55 k-points, cell with vacuum) on 16 vCPUs (AMD EPYC), summing to 28 min.", "Together these used 18 vCPU-hours.", "These runs were for 5 cuts of its faces together."]}}